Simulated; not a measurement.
{"formula": "AuSe", "space_group": "C2/m", "property": "Raman spectrum", "method": {"name": "harmonic modes at Γ, from force constants by displacements in r²SCAN+rVV10", "program": "The DFT code, with our own scripts for the modes and their symmetries", "known_error": "In our tests on 8 metals, half of 23 measured Raman lines were met within 2.1%, but three were 13 to 15% off."}, "notes": ["The lines' areas aren't calculated.", "The k-points can move a metal's low modes far: in our tests a denser mesh raised one by half in one metal, and made a large imaginary one real in another.", "The values leave out spin–orbit coupling."], "caution": "Some of these results are doubtful; see the notes after them.", "values": {"lines_allowed_by_symmetry": 3, "strongest_line_cm-1": null, "strongest_line_percent_of_area": null, "strongest_line_efficiency_1e-9_per_cm_per_sr": null, "total_efficiency_1e-9_per_cm_per_sr": null, "lines": [{"frequency_cm-1": 167, "symmetry": "Bg", "kinetic_energy_and_motion": "Se 100%"}, {"frequency_cm-1": 171, "symmetry": "Ag", "kinetic_energy_and_motion": "Se 100%"}, {"frequency_cm-1": 208, "symmetry": "Ag", "kinetic_energy_and_motion": "Se 100%"}], "optical_modes_by_where_symmetry_allows_them": {"Raman": "2Ag + Bg", "infrared": "2Au + 4Bu"}}, "structure": {"cell": {"a": 8.332, "b": 3.685, "c": 6.345, "beta": 105.82}, "sites": [["Au", "2a", 0, 0, 0], ["Au", "2d", 0, 0.5, 0.5], ["Se", "4i", 0.1594, 0, 0.7312]], "relaxed_in": "r²SCAN+rVV10", "starting_structure": "a measured one from the Crystallography Open Database"}, "ground_state": {"method": "r²SCAN+rVV10", "program": "dft", "energy_above_hull_meV_per_atom": 0, "magnetic_order": "none"}, "notes_on_the_results": {"notes": ["In r²SCAN+rVV10 the crystal has no gap, so any laser would be in resonance.", "A separate calculation of its harmonic spectrum, by frozen waves, found no imaginary mode at its own wavevectors.", "The remaining notes are on the crystal's structure and ground state.", "The ground state's bands, in r²SCAN+rVV10, touch or overlap only slightly, and that functional can close a real gap."]}, "run_times": {"this_property": ["r²SCAN+rVV10 finite-difference Γ-point phonons with their ground state (4 atoms, 2,304 k-points): 3.9 min on 16 vCPUs (AMD EPYC)."]}}